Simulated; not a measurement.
{"material": "amorphous Ni₅₀Ta₅₀", "nominal_atomic_percent": {"Ni": 50.0, "Ta": 50.0}, "how_its_cells_were_made": "The learned potential PET-MAD-S 1.6 cooled 6 melts of about 100 atoms (starting temperature 2200 to 2400 K) at 18 to 19 K/ps, with its pressure corrected to DFT's, to 45% of their starting temperature, and then to 300 K in a few ps. VASP, in r²SCAN at one k-point, without spin, then relaxed each glass's atoms and volume at 0 K. So fast a quench leaves more disorder than a real glass has, and the composition may really crystallise or unmix.", "cell": "Number 3 of 6. One cell's values scatter about the glass's.", "atoms_in_the_cell": {"Ni": 50, "Ta": 50}, "structure": {"method": "A learned potential's quench, relaxed in r²SCAN by VASP.", "cubic_cell_side_angstrom": 11.285, "positions_angstrom": {"Ni": [[1.05, 3.27, 5.2], [5.81, 9.39, 8.73], [6.22, 3.51, 9.65], [1.45, 7.19, 1.27], [8.36, 4.54, 9.85], [10.93, 11.03, 6.47], [3.78, 7.26, 0.84], [0.82, 7.66, 8.4], [1.46, 10.79, 10.86], [9.25, 3.78, 0.87], [3.21, 7.79, 7.95], [3.45, 0.96, 8.04], [9.64, 5.72, 2.68], [0.81, 8.3, 3.2], [6.93, 3.93, 0.56], [6.84, 0.09, 0.37], [9.52, 0.44, 3.11], [7.67, 7.24, 2.57], [6.27, 7.72, 0.54], [6.33, 5.74, 10.38], [7.38, 8.12, 4.78], [3.92, 2.94, 9.37], [0.19, 6.45, 10.56], [9.57, 9.24, 2.69], [3.73, 3.14, 1.95], [8.21, 5.72, 4.63], [7.58, 9.28, 7.14], [7.64, 3.47, 5.48], [2.77, 9.4, 1.64], [0.63, 4.43, 7.57], [8.59, 7.1, 6.63], [10.48, 7.58, 1.37], [3.54, 9.99, 9.4], [11.19, 6.66, 6.43], [8.3, 8.84, 0.5], [9.29, 11.13, 0.64], [3.86, 8.08, 5.43], [2.03, 3.35, 0.22], [3.52, 0.74, 10.57], [7.59, 4.56, 2.72], [9.04, 3.15, 7.91], [6.31, 11.26, 6.92], [4.16, 4.71, 11.02], [11.18, 10.07, 4.31], [9.71, 1.79, 5.38], [1.26, 3.24, 2.68], [2.69, 5.22, 1.72], [2.91, 1.89, 3.91], [1.99, 0.67, 6.02], [5.07, 4.19, 5.9]], "Ta": [[2.15, 5.25, 9.53], [2.42, 5.96, 6.4], [0.68, 5.63, 3.95], [2.76, 10.33, 3.98], [5.82, 7.51, 6.91], [10.96, 1.82, 0.91], [8.2, 1.95, 10.25], [10.43, 8.75, 10.42], [7.82, 1.8, 1.87], [8.55, 0.73, 7.52], [1.36, 10.41, 8.19], [0.27, 10.3, 1.69], [4.68, 5.18, 8.29], [0.24, 4.91, 1.13], [5.23, 2.19, 0.32], [5.19, 8.45, 2.76], [2.43, 0.96, 1.56], [5.74, 6.08, 4.49], [6.07, 2.58, 7.43], [2.96, 7.17, 3.39], [7.37, 10.11, 2.54], [8.57, 6.26, 0.4], [10.0, 9.01, 7.66], [3.24, 4.4, 4.08], [5.44, 5.62, 1.76], [0.5, 1.12, 3.85], [5.74, 3.16, 3.54], [8.06, 10.3, 9.69], [5.01, 0.39, 2.67], [10.07, 6.04, 8.6], [1.98, 8.36, 10.49], [1.65, 1.95, 9.58], [5.73, 9.94, 4.95], [7.75, 7.54, 9.21], [3.78, 10.03, 6.92], [7.3, 1.11, 4.56], [10.57, 0.36, 9.53], [4.69, 7.53, 9.88], [4.54, 1.18, 5.47], [7.4, 5.1, 7.46], [2.93, 3.2, 6.98], [8.85, 10.24, 5.17], [9.96, 4.56, 5.9], [4.81, 9.97, 0.29], [5.66, 0.58, 9.23], [1.28, 8.66, 5.82], [10.75, 3.59, 9.92], [0.09, 2.01, 7.24], [9.9, 3.35, 3.34], [9.93, 7.57, 4.46]]}}, "density": {"method": "The volume that VASP's r²SCAN gave after the learned potential's quench.", "known_error": "Against 31 measured amorphous metals it was 3% high on average, and its root-mean-square error in a change was 9%.", "g_per_cm3": 13.8}, "resistivity": {"method": "Calculated by the Kubo–Greenwood formula, in r²SCAN without spin, by our plane-wave PAW DFT code, at 500 eV on a shifted 3×3×3 mesh. The formula's delta function is broadened to a half-width of 0.1 eV at 1/e of its height. The conductivity is averaged over the axes. The structure is VASP's relaxed one, with no thermal motion, so the temperature enters only by the Fermi function. Spin–orbit coupling, localisation beyond the cell, and a real sample's impurities, voids and surfaces are left out.", "known_error": "It narrowly missed our bar on 93 measured amorphous metals with under 40% of Mn, Fe and Co. It was about 10% low on average, and the root-mean-square error of the logarithm was 26% (32% among films), against 53% for one constant. By a split made afterwards, the 71 that are based on transition metals give 21% against 28%, with 83% of clearly different pairs in the right order, where our bar is 85%. All ten that measure over 300 µΩ cm came out at 0.4 to 0.7 of that. Only one of the 93 held nitrogen, and none was a boride or phosphide of an early transition metal.", "at_300_k_microohm_cm": 165.0, "at_other_broadenings_microohm_cm": {"0.05 eV": 162.0, "0.2 eV": 156.0, "0.4 eV": 147.0}, "notes_on_the_results": {"cautions": ["Among the checked alloys that were calculated at 100 to 200 µΩ cm, one constant did as well as this method (22%), so a small difference from another such alloy may not be real."]}}, "density_of_states": {"method": "Our sums over the same levels, in r²SCAN without spin, by our plane-wave PAW DFT code, each broadened by exp(−x²/s²) with s = 0.15 eV, and counting both spins.", "known_error": "It wasn't checked against measurements. A measured Sommerfeld coefficient is larger than the bare one, by the electrons' coupling to vibrations and spins.", "at_the_fermi_level_per_ev_and_atom": 0.84}, "run_times": ["r²SCAN ground state and Kubo–Greenwood sums in our DFT code (100 atoms): 357 s on 16 vCPUs (AMD EPYC)."]}